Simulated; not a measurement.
{"formula": "TlAg2AuBr8", "space_group": "P-1", "property": "electric field gradients and quadrupole couplings", "method": {"name": "r²SCAN+rVV10", "program": "dft", "known_error": "These runs use's own PAW data, which differ from the ground state's."}, "notes": ["The gradients are for atoms at rest. Vzz is the tensor's principal value of largest size. A coupling is the size of eQVzz/h, for the isotope's tabulated quadrupole moment Q (Stone, IAEA, INDC(NDS)-0833, 2021). A site's number counts its element's sites in the structure's order.", "Spin–orbit coupling is left out, which can move the gradients at and beside Tl and Au. In our tests it moved some heavy elements' by next to nothing, and Bi's in Bi₂Se₃ by over half.", "We haven't compared a gradient at Tl with measurement, so the known error doesn't cover it.", "The remaining notes are on the crystal's structure and ground state.", "r²SCAN+rVV10 puts Cu's and Ag's filled d levels too high, so such a compound's gap is typically 1 to 2 eV too narrow, and can close."], "structure": {"cell": {"a": 6.748, "b": 6.563, "c": 8.494, "alpha": 96.95, "beta": 96.25, "gamma": 106.53}, "sites": [["Tl", "1a", 0, 0, 0], ["Ag", "2i", 0.457, 0.6994, 0.1804], ["Au", "1b", 0, 0, 0.5], ["Br", "2i", 0.0652, 0.7056, 0.1773], ["Br", "2i", 0.1208, 0.8013, 0.6994], ["Br", "2i", 0.3566, 0.2509, 0.525], ["Br", "2i", 0.4075, 0.2451, 0.0956]], "relaxed_in": "r²SCAN+rVV10", "starting_structure": "a calculated one from the Alexandria database"}, "values": {"sites": {"Tl": {"Vzz_1e21_V_per_m2": 32.1, "asymmetry": 0.29}, "Ag": {"Vzz_1e21_V_per_m2": 6.48, "asymmetry": 0.53}, "Au": {"Vzz_1e21_V_per_m2": -5.24, "asymmetry": 0.41, "Vzz_axis": "at 86° to its shortest bond (to Br)", "isotope": "197Au", "quadrupole_coupling_size_MHz": 69.4, "highest_NQR_line_MHz": 35.6}, "Br1": {"Vzz_1e21_V_per_m2": 34.9, "asymmetry": 0.6, "isotope": "79Br", "quadrupole_coupling_size_MHz": 260, "highest_NQR_line_MHz": 138}, "Br2": {"Vzz_1e21_V_per_m2": 51.1, "asymmetry": 0.54, "isotope": "79Br", "quadrupole_coupling_size_MHz": 381, "highest_NQR_line_MHz": 200}, "Br3": {"Vzz_1e21_V_per_m2": 54.0, "asymmetry": 0.41, "isotope": "79Br", "quadrupole_coupling_size_MHz": 403, "highest_NQR_line_MHz": 207}, "Br4": {"Vzz_1e21_V_per_m2": 25.4, "asymmetry": 0.55, "isotope": "79Br", "quadrupole_coupling_size_MHz": 189, "highest_NQR_line_MHz": 99.3}}}, "ground_state": {"method": "r²SCAN+rVV10", "program": "dft", "energy_above_hull_meV_per_atom": 28, "magnetic_order": "none"}, "notes_on_the_results": {"notes": ["By Löwdin's projections in the DFT code, Au's d orbitals hold 9.38 electrons, and dxy + dx²−y² − (dxz + dyz)/2 − dz² is −0.50, with z along the axis of Vzz. These counts move charge from anions to cations, so they compare only between sites with like neighbours, and to about 0.03 electron. A positive imbalance makes Vzz more positive, but uneven p orbitals, which aren't counted, often outweigh it.", "The gradient at Au is less sure than the known error says. Those of linear gold(I) were 11 to 38% too small, and those of square-planar gold(III) up to 1.9 mm/s off, most of all where the measured one is near zero."]}, "run_times": {"this_property": ["r²SCAN+rVV10 single point with electric field gradients (12 atoms, 120 k-points): 79 s on 4 vCPUs (Intel Xeon).", "r²SCAN+rVV10 single point (12 atoms, 120 k-points): 12 s on 16 vCPUs (AMD EPYC).", "Together these used 8.5 vCPU-minutes."]}}